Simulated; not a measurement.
{"formula": "KSn(CO3)(PO4)", "space_group": "P2_1", "property": "orbital make-up of the electronic states", "method": {"name": "r²SCAN, with Löwdin's projections of the states", "program": "our DFT code", "known_error": "In our tests on 61 crystals, our DFT code and VASP agreed within 0.05 eV on a centre and 1 point on a share nine times in ten, but another choice of orbitals often changes a share by 10 to 60% of itself, and typically moves a centre by 0.1 eV, or by 0.3 for an early metal's d and 0.7 for a metal's p."}, "notes": ["Our DFT code projects the states on free atoms' orbitals, made orthogonal by Löwdin's method, and our own script averages over energy, so counts and shares are approximate.", "A shell's centre is the mean energy of the middle 80% of its filled states, over all its element's atoms, and its marks are the means around their 10% and 90% points. Its count includes its share of the bonds, so a formally empty shell has one too.", "What a shell has below the lowest energy that is counted, as in the 2s bands of N, O and F, is left out, so its count can be short.", "Energies are from the valence-band top, and states are counted down to −12 eV, or −17 for K 3p and Sn 5s. A shell may have gaps between its marks, so its centre is a mean and needn't be a level. Weight in a distant band can pull a mark far out, and the centre too.", "The shares of the highest filled and the lowest empty state are means over any states that are degenerate with them. Those within 0.3 eV can differ, since a flatter band nearby can outweigh that state.", "The rest of the states lies in shells that aren't named, such as most elements' outer s, or in no orbital, as between the atoms. At the lowest empty state it is so large that the named shells are a poor description. Most metals' empty p shells aren't projected on, so their neighbours' counts and shares take in part of that weight.", "These states are calculated without spin–orbit coupling, which would split Sn 5p.", "The remaining notes are on the crystal's structure and ground state.", "The gap in r²SCAN is typically 20 to 30% too narrow, by our tests."], "values": {"filled_shells": {"K 3p": {"electrons_per_atom": 6.0, "centre_eV": -11.11, "lower_mark_eV": -11.2, "upper_mark_eV": -11.0}, "Sn 5s": {"electrons_per_atom": 0.6, "centre_eV": -8.0, "lower_mark_eV": -10.0, "upper_mark_eV": -3.6}, "Sn 5p": {"electrons_per_atom": 0.9, "centre_eV": -5.7, "lower_mark_eV": -8.3, "upper_mark_eV": -2.3}, "C 2p": {"electrons_per_atom": 1.4, "centre_eV": -5.17, "lower_mark_eV": -6.2, "upper_mark_eV": -4.3}, "P 3p": {"electrons_per_atom": 1.1, "centre_eV": -5.66, "lower_mark_eV": -7.6, "upper_mark_eV": -3.3}, "O 2p": {"electrons_per_atom": 4.9, "centre_eV": -3.05, "lower_mark_eV": -7.0, "upper_mark_eV": -0.6}}, "shares_within_0.3_eV_of_the_valence_band_top_percent": {"O 2p": 96, "Sn 5p": 1, "the rest": 2}, "shares_within_0.3_eV_of_the_conduction_band_bottom_percent": {"Sn 5s": 41, "O 2p": 20, "Sn 5p": 2, "P 3p": 1, "the rest": 36}, "shares_of_the_highest_filled_state_percent": {"O 2p": 96, "Sn 5p": 1, "the rest": 2}, "shares_of_the_lowest_empty_state_percent": {"Sn 5s": 38, "O 2p": 17, "Sn 5p": 2, "the rest": 43}}, "structure": {"cell": {"a": 5.067, "b": 6.489, "c": 9.588, "beta": 98.51}, "sites": [["K", "2a", 0.0811, 0, 0.1416], ["Sn", "2a", 0.2704, 0.9092, 0.6555], ["C", "2a", 0.4623, 0.9008, 0.9128], ["P", "2a", 0.303, 0.4069, 0.5675], ["O", "2a", 0.1193, 0.4046, 0.4257], ["O", "2a", 0.2016, 0.9014, 0.866], ["O", "2a", 0.2544, 0.5941, 0.6571], ["O", "2a", 0.2578, 0.2216, 0.6594], ["O", "2a", 0.3936, 0.3968, 0.192], ["O", "2a", 0.4071, 0.9092, 0.4656], ["O", "2a", 0.4425, 0.4038, 0.9617]], "relaxed_in": "r²SCAN", "starting_structure": "a calculated one from the Alexandria database"}, "ground_state": {"method": "r²SCAN", "program": "our DFT code", "energy_above_hull_meV_per_atom": 15, "magnetic_order": "none"}, "notes_on_the_results": {"notes": ["The highest energy at which K 3p holds most of the states is −11.04 eV, and the next band begins 0.60 eV above that."]}, "run_times": {"this_property": ["Our DFT code, r²SCAN single point with density of states (22 atoms, 60 k-points, 594-point k-mesh for the density of states): 79 s on 16 vCPUs (Intel Xeon)."]}}